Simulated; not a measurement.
{"formula": "AgGeSbO5", "space_group": "C2/c", "property": "point defect", "of": {"defect": "Sb on Ag's site"}, "method": {"name": "HSE06 supercell at one k-point, with the atoms held where r²SCAN left them after a search in PBEsol, and corrected for its size", "program": "VASP 6.6.1, with our DFT code for the band gap and the permittivities, and pydefect 0.10.1 for the correction"}, "notes": ["Charges from +4 to +2 were calculated, in a supercell of 80 atoms whose images lie 10.3 Å apart. There, at one mean-value k-point, away from Γ, VASP relaxed ten defect structures with PBEsol, and then, with r²SCAN, the best at each charge that the defect held. A relaxation stops, often at its first step in the second functional, once it is predicted to gain under 4 meV more in the first or 8 meV in the second, and that gain is counted. One that runs out of steps may have up to 50 meV left. The size correction (after Kumagai and Oba) uses a static permittivity of 9.2 to 12.0 by axis.", "Only the nearest neighbours are listed, so longer bonds may be left out.", "The remaining notes are on the crystal's structure and ground state.", "r²SCAN puts Cu's and Ag's filled d levels too high, so such a compound's gap is typically 0.8 to 1.5 eV too narrow, and can close."], "caution": "Some of these results are doubtful; see the notes after them.", "values": {"host_band_gap_eV": 2.1, "stable_charges": null, "transition_levels": [{"charges": "+2/+1", "above_valence_band_eV": null, "below_conduction_band_eV": null}, {"charges": "+1/0", "above_valence_band_eV": null, "below_conduction_band_eV": null}]}, "structure": {"cell": {"a": 6.84, "b": 8.999, "c": 7.301, "beta": 115.1}, "sites": [["Ag", "4e", 0, 0.3361, 0.25], ["Ge", "4e", 0, 0.6876, 0.25], ["Sb", "4a", 0, 0, 0], ["O", "4e", 0, 0.0754, 0.25], ["O", "8f", 0.1061, 0.2003, 0.6164], ["O", "8f", 0.1964, 0.4319, 0.9195]], "relaxed_in": "r²SCAN", "starting_structure": "a calculated one from the Alexandria database"}, "ground_state": {"method": "r²SCAN", "program": "our DFT code", "energy_above_hull_meV_per_atom": 17, "magnetic_order": "none"}, "notes_on_the_results": {"notes": ["VASP then ran HSE06 on one of the defect's structures and on the perfect cell, with the atoms held. Those are the states that were stable in r²SCAN or might become so, and the hybrid hasn't tested any other charge. The valence-band top is the perfect cell's highest level, moved by r²SCAN's step from its k-point to the true top, and the gap of 2.1 eV is HSE06's by our DFT code. These values leave out spin–orbit coupling, which narrows the ground state's gap by 0.05 eV.", "As the Fermi level rises through the gap, the defect's charge seems to go from +2 to +1, then 0. (+2/+1) isn't settled: at a charge of +1, the search for a trapped electron found only one that has at most a quarter of its orbital on any one atom, and whose depth this method can't give. (+1/0) isn't settled: at a charge of +1, the search for a trapped electron found only one that has at most a quarter of its orbital on any one atom, and whose depth this method can't give. It isn't known whether the defect can turn negative.", "Counting from the valence-band top, the study from r²SCAN's energies, in the same gap, has (+2/+1) not settled; (+1/0) not settled. Not all of that study's levels are settled.", "At a charge of +2, it has 7 O at 2.12 to 2.55 Å, where Ag had 7 O at 2.35 to 2.74 Å."], "on_the_method": {"known_error": "This sort of defect wasn't checked systematically, but donors' levels deeper than 0.1 eV were 0.3 eV from measured ones on average, and anion vacancies' 0.5 eV."}}, "run_times": {"this_property": ["Our DFT code, r²SCAN single point (16 atoms, 48 k-points): 9 s on 4 vCPUs (Intel Xeon).", "Our DFT code, HSE06 single point with band energies (16 atoms, 84 k-points, bands at 2 k-points): 87 s on 16 vCPUs (AMD EPYC).", "Our DFT code, r²SCAN single point with band energies (16 atoms, 100 k-points, bands at 4 k-points): 13 s on 4 vCPUs (Intel Xeon).", "Our DFT code, r²SCAN DFPT Γ-point phonons, permittivity and Born charges with their ground state (16 atoms, 120 k-points, further k-points of its own for the field's response): 1.9 min on 16 vCPUs (AMD EPYC).", "pydefect, finite-size charge corrections, 15 runs: 2 to 4 s each on 4 vCPUs (AMD EPYC), summing to 37 s.", "Its runs, timed or not, include those on the perfect crystal, and the semilocal search for the defect's structures."]}}